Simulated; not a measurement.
{"formula": "Ni5Cu", "space_group": "Cmmm", "property": "optical response and colour of a metal", "method": {"name": "r²SCAN", "program": "dft", "known_error": "In our tests on 21 metals, its reflectance near 633 nm missed the measured one by 4 percentage points in the median, but by 19 to 28 in copper, TiN and AuAl₂, and in an earlier test by 38 in VN."}, "notes": ["The spectrum is that of independent particles, without local fields or spin–orbit coupling. The free electrons' damping isn't calculated, but taken as 0.1 eV. The transitions between bands are smeared by 0.1 eV, and their lifetimes, which would smooth peaks and dips, are left out.", "A reflectance is a flat surface's at normal incidence, and the colour is that of its mirror reflection in daylight. They and ε are means over polarisations. The film is free-standing and has that mean ε, and the sunlight is AM1.5G. The sphere is far smaller than the wavelength, and a value for a range is a mean over photon energy.", "These are the figures of the magnetic order that is given, and can change much with that order. The plasma energy and colour can be far off if the moments are false.", "The lowest plasmon is taken as the first energy at which ε₁ rises through zero with an ε₂ under 2, or under 5 if that zero is sharp. The strongest peak of energy loss can lie far higher.", "The remaining notes are on the crystal's structure and ground state.", "r²SCAN can give a metal moments that are too large, or that the real one lacks, and can choose the wrong order."], "caution": "The crystal's structure or ground state is in some doubt; see the notes after the results.", "structure": {"cell": {"a": 3.497, "b": 10.447, "c": 3.497}, "sites": [["Ni", "2a", 0, 0, 0], ["Ni", "4i", 0, 0.3323, 0], ["Ni", "4j", 0, 0.1687, 0.5], ["Cu", "2c", 0.5, 0, 0.5]], "relaxed_in": "r²SCAN", "starting_structure": "a calculated one from the Alexandria database"}, "values": {"unscreened_plasma_energy_of_free_electrons_eV": 6.19, "least_unscreened_plasma_energy_over_polarisations_eV": 6.1, "polarisation_of_plasmon_and_onset": "none, as they are those of the mean ε", "lowest_plasmon_eV": 4.97, "interband_onset_eV": null, "width_of_clear_window_above_plasmon_eV": 0.0, "reflectance_percent": {"450 nm": 64, "550 nm": 67, "633 nm": 70, "650 nm": 70}, "permittivity_at_633_nm": {"ε1": -14, "ε2": 20}, "interband_ε2": {"0.5 eV": 95, "0.75 eV": 50, "1 eV": 39, "1.25 eV": 32, "1.5 eV": 25, "2 eV": 19, "3 eV": 10, "5 eV": 3.9}, "plasmonic_quality_−ε1/ε2_at_633_nm": 0.73, "colour_CIELAB": {"L*": 86, "a*": 0, "b*": 2, "C*": 2}, "sunlight_absorbed_by_an_opaque_piece_percent": 27, "daylight_through_a_10_nm_film_percent": 22, "width_of_hyperbolic_range_eV": 0.0, "absorption_of_a_small_sphere_in_water_um2_per_um3": {"400 to 700 nm": 16, "700 to 1350 nm": 3.4}, "mean_interband_ε2_from_800_to_2500_nm": 44}, "ground_state": {"method": "r²SCAN", "program": "dft", "energy_above_hull_meV_per_atom": 40, "magnetic_order": "ferromagnetic"}, "notes_on_the_results": {"notes": ["The free electrons' plasma energy is 6.19 eV (6.2 along a, 6.3 along b and 6.1 along c). With the transitions between bands, the lowest plasmon lies at 4.97 eV, where the mean ε₁ rises through zero and ε₂, with the free electrons' part, is 3.9. With such a loss a zero counts only if its width is under a fifth of its energy, and this one's width is 0.88 eV. By axis, the lowest plasmons are: 4.97 eV along a, 4.97 eV along b and 4.98 eV along c.", "Up to 8 eV, the mean ε₂ of the transitions between bands has a local peak of 7.7 at 5.9 eV. It is already over 1 at 0.3 eV, the lowest energy that is looked at, so no onset is given. It is over 1 at the plasmon, so no clear window, in which it would stay under 1, opens there.", "Between 0.5 and 5 eV, a small sphere of it in water absorbs with its most prominent peak at 4.64 eV, where its cross-section for each volume is 105 μm² per μm³ and ε is −2.1 + 4.2i. The sphere's plasmon needs ε₁ near −3.5 and a small ε₂.", "From 5.48 eV to 5.54 eV, ε₁ is negative for one polarisation and positive for another. But to count as hyperbolic it has to be larger in size than ε₂ in both, and no such range is 0.05 eV wide. Within that stretch it comes nearest at 5.50 eV, where ε is 0.17 + 5.5i along a, −0.09 + 5.5i along b and −0.18 + 5.6i along c.", "The remaining notes are on the crystal's structure and ground state.", "Another structure of this formula, one from Alexandria in space group P4/mmm, lies 16 meV per atom below the crystal."]}, "run_times": {"this_property": ["r²SCAN single point with independent-particle optics (6 atoms, 1,344 k-points, 672-point k-mesh for the optics, 105 bands, k·p interpolation between the k-points, spin-polarised): 3.2 min on 4 vCPUs (Intel Xeon)."]}}